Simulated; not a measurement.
{"formula": "Ca5Ge2P", "space_group": "Pbam", "property": "plasma frequency and Fermi velocity", "method": {"name": "r²SCAN", "program": "The DFT code and BoltzTraP2 26.3.1", "known_error": "In our tests on 28 metals, its plasma frequencies missed the measured ones by 13% in the median and were mostly too high, most of all in the magnets Fe and FeSn, at 1.7 and 2.6 times the measured."}, "notes": ["BoltzTraP2 interpolated the bands from 1464 irreducible k-points. The sums over the Fermi surface are at 300 K, without spin–orbit coupling. The plasma frequency is Drude's, unscreened. All electrons are taken to have one mean free path λ, which isn't calculated. Correlations that make electrons heavier are left out."], "caution": "Some of these results are doubtful; see the notes after them.", "structure": {"cell": {"a": 8.239, "b": 13.077, "c": 4.14}, "sites": [["Ca", "2a", 0, 0, 0], ["Ca", "4g", 0.1759, 0.308, 0], ["Ca", "4h", 0.1636, 0.5998, 0.5], ["Ge", "4h", 0.0248, 0.8247, 0.5], ["P", "2c", 0, 0.5, 0]], "relaxed_in": "r²SCAN", "starting_structure": "a calculated one from the Alexandria database"}, "values": {"plasma_frequency_eV": 2.65, "rms_fermi_velocity_1e5_m_per_s": 7.41, "resistivity_times_mean_free_path_1e-16_ohm_m2": 52.1, "lowest_plasma_frequency_eV": 0.15, "highest_plasma_frequency_eV": 4.58, "resistivity_times_mean_free_path_along_best_axis_1e-16_ohm_m2": 17.4, "resistivity_times_mean_free_path_along_worst_axis_1e-16_ohm_m2": null}, "ground_state": {"method": "r²SCAN", "program": "dft", "energy_above_hull_meV_per_atom": 63, "magnetic_order": "none"}, "notes_on_the_results": {"notes": ["The plasma frequency is 4.58 eV along c, 0.16 along b and 0.15 along a, with a root mean square of 2.65. On their own k-mesh, these sums have 0.14 states per eV and atom at the Fermi level.", "The resistivity times λ is 17.4 × 10⁻¹⁶ Ω m² along c, 14000 along b and 16000 along a, with a harmonic mean of 52.1. A product of over 999 isn't given as a value, since it is only rough, and the k-mesh's noise can make it far too low.", "A plasma frequency under 0.2 eV may be mostly the k-mesh's noise.", "Its free electrons move almost only along one direction. Such a metal often opens a gap by a Peierls distortion, which needs a larger cell or less symmetry than the relaxation allows."]}, "run_times": {"this_property": ["r²SCAN single point with band energies, 9 runs (16 atoms, 120 k-points): from 7 s (bands at 42 k-points) to 2.0 min (bands at 1,464 k-points) on 16 vCPUs, summing to 5.4 min.", "BoltzTraP2, band interpolation and Boltzmann transport, 5 runs (16 atoms, 6 bands): from 3 s (42 irreducible k-points) to 15 s (1,464 irreducible k-points) on 4 vCPUs (AMD EPYC), summing to 30 s.", "Together these used 89 vCPU-minutes."]}}